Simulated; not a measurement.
{"formula": "Ag4Au4Sb", "space_group": "I4/mmm", "property": "Bader charges", "method": {"name": "r²SCAN, with Bader's analysis of the density", "program": "our DFT code", "known_error": "In our tests on over 100 crystals, our DFT code's and VASP's mean charges of an element differed by 0.01 e in the median, and by about 0.3 e at most, in perchlorates, where our DFT code's match a calculation with all the electrons."}, "notes": ["A Bader charge is not an oxidation state: in a salt it's usually smaller, and in an alloy it also counts how the atoms share the space.", "Our own script averages the atoms' charges, and gives any maximum of the density on a bond between two like atoms of a non-metal or metalloid to those atoms.", "Electrons between the atoms, as in an electride, count as an atom's unless the density has a maximum there.", "The values leave out spin–orbit coupling."], "structure": {"cell": {"a": 8.724, "c": 4.312}, "sites": [["Ag", "8h", 0.3297, 0.3297, 0], ["Au", "8i", 0.3357, 0, 0], ["Sb", "2a", 0, 0, 0]], "relaxed_in": "r²SCAN", "starting_structure": "a calculated one from the Alexandria database"}, "values": {"mean_charges_e": {"Ag": 0.17, "Au": -0.24, "Sb": 0.29}, "mean_basin_volumes_Å3": {"Ag": 16.5, "Au": 19.4, "Sb": 20.7}}, "ground_state": {"method": "r²SCAN", "program": "our DFT code", "energy_above_hull_meV_per_atom": 62, "magnetic_order": "none"}, "run_times": {"this_property": ["Our DFT code, r²SCAN single point with Bader charges (9 atoms, 648 k-points): 23 s on 4 vCPUs (AMD EPYC)."]}}